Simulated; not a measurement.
{"formula": "Mg2Rh3As", "space_group": "R-3m", "property": "orbital make-up of the electronic states", "method": {"name": "r²SCAN, with Löwdin's projections of the states", "program": "our DFT code", "known_error": "In our tests on 61 crystals, our DFT code and VASP agreed within 0.05 eV on a centre and 1 point on a share nine times in ten, but another choice of orbitals often changes a share by 10 to 60% of itself, and typically moves a centre by 0.1 eV, or by 0.3 for an early metal's d and 0.7 for a metal's p."}, "notes": ["Our DFT code projects the states on free atoms' orbitals, made orthogonal by Löwdin's method, and our own script averages over energy, so counts and shares are approximate.", "A shell's centre is the mean energy of the middle 80% of its filled states, over all its element's atoms, and its marks are the means around their 10% and 90% points. Its count includes its share of the bonds, so a formally empty shell has one too.", "Energies are from the Fermi level, and states are counted down to −12 eV, or −17 for As 4s and As 4p. A shell may have gaps between its marks, so its centre is a mean and needn't be a level. Weight in a distant band can pull a mark far out, and the centre too.", "Densities of states are of both spins, and are converged to about 5%, except beside narrow peaks and in dips. Those at the Fermi level are averaged over about 0.1 eV, so beside a steep edge they take in its tail.", "The rest of the states lies in shells that aren't named, such as most elements' outer s, or in no orbital, as between the atoms. Most metals' empty p shells aren't projected on, so their neighbours' counts and shares take in part of that weight."], "structure": {"cell": {"a": 5.408, "c": 11.21}, "sites": [["Mg", "6c", 0, 0, 0.3738], ["Rh", "9d", 0.5, 0, 0.5], ["As", "3a", 0, 0, 0]], "relaxed_in": "r²SCAN", "starting_structure": "a calculated one from the Alexandria database"}, "values": {"filled_shells": {"Rh 4d": {"electrons_per_atom": 8.5, "centre_eV": -2.38, "lower_mark_eV": -4.7, "upper_mark_eV": -0.7}, "As 4s": {"electrons_per_atom": 1.6, "centre_eV": -12.4, "lower_mark_eV": -13.0, "upper_mark_eV": -7.1}, "As 4p": {"electrons_per_atom": 3.6, "centre_eV": -4.98, "lower_mark_eV": -6.6, "upper_mark_eV": -1.8}}, "states_at_the_fermi_level_per_eV_per_atom": 0.56, "mean_states_per_eV_per_atom_in_ranges_from_the_fermi_level": {"−1.5 to 0 eV": 1.0, "−0.3 to 0 eV": 0.61, "0 to 0.3 eV": 0.53, "0 to 1.5 eV": 0.34}, "shares_at_the_fermi_level_percent": {"Rh 4d": 62, "As 4p": 8, "As 4s": 1, "the rest": 29}, "states_at_the_fermi_level_per_eV_per_atom_of_its_element": {"Rh 4d": 0.7, "As 4s": 0.019, "As 4p": 0.28}}, "ground_state": {"method": "r²SCAN", "program": "our DFT code", "energy_above_hull_meV_per_atom": 70, "magnetic_order": "none"}, "notes_on_the_results": {"notes": ["Within 1.5 eV of the Fermi level the density of states, per eV and atom and averaged over about 0.1 eV, is highest (1.34) at −0.95 eV. Within 1.5 eV of the Fermi level it is lowest (0.17) at +1.05 eV."]}, "run_times": {"this_property": ["Our DFT code, r²SCAN single point with density of states (6 atoms, 8×8×8 k-mesh, 15×15×15 k-mesh for the density of states): 22 s on 4 vCPUs (AMD EPYC)."]}}